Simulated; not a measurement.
{"formula": "La2FeAl4Ge2", "space_group": "I4/mmm", "property": "Bader charges", "method": {"name": "r²SCAN, with Bader's analysis of the density", "program": "our DFT code", "known_error": "In our tests on over 100 crystals, our DFT code's and VASP's mean charges of an element differed by 0.01 e in the median, and by about 0.3 e at most, in perchlorates, where our DFT code's match a calculation with all the electrons."}, "notes": ["Sites are numbered by element in the order of the structure's list, and are given only where an element's atoms differ by 0.05 e or more.", "A range is over the atoms of one site, which the magnetic order or its distortion makes unlike.", "A Bader charge is not an oxidation state: in a salt it's usually smaller, and in an alloy it also counts how the atoms share the space.", "Our own script averages the atoms' charges, and gives any maximum of the density on a bond between two like atoms of a non-metal or metalloid to those atoms.", "Electrons between the atoms, as in an electride, count as an atom's unless the density has a maximum there.", "The remaining notes are on the crystal's structure and ground state.", "r²SCAN puts the magnetic metals Cr, Fe and Co too low in energy beside many of their compounds, so one that has been made can seem unstable, most of all where that element is among its competing phases.", "r²SCAN can give a metal moments that are too large, or that the real one lacks, and can choose the wrong order."], "structure": {"cell": {"a": 4.253, "c": 20.381}, "sites": [["La", "4e", 0, 0, 0.1823], ["Fe", "2a", 0, 0, 0], ["Al", "8g", 0, 0.5, 0.0629], ["Ge", "4e", 0, 0, 0.3461]], "relaxed_in": "r²SCAN", "starting_structure": "a guess, made by putting other elements into a structure that a learned potential had relaxed, and scaling its cell"}, "values": {"mean_charges_e": {"La": 1.27, "Fe": -3.41, "Al": 1.16, "Ge": -1.89}, "charges_of_unlike_sites_e": {"Fe": {"from": -3.45, "to": -3.38}}, "mean_basin_volumes_Å3": {"La": 24.0, "Fe": 29.4, "Al": 11.4, "Ge": 30.7}}, "ground_state": {"method": "r²SCAN", "program": "our DFT code", "energy_above_hull_meV_per_atom": 65, "magnetic_order": "ferrimagnetic"}, "run_times": {"this_property": ["Our DFT code, r²SCAN single point with Bader charges (18 atoms, 280 k-points, spin-polarised): 76 s on 16 vCPUs (AMD EPYC)."]}}